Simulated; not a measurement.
{"formula": "La2CuAsS5", "space_group": "Cmc2_1", "property": "refractive index and optical absorption", "method": {"name": "r²SCAN by independent particles, moved to HSE06's gap, without excitons, local fields, phonons or spin–orbit coupling", "program": "dft", "known_error": "In our tests on 54 crystals with direct gaps over 1.2 eV, it missed the refractive index measured below the gap by 3% on average, while Abbe numbers were about a quarter too high, and absorption near the edge was often only half the measured."}, "notes": ["r²SCAN misplaces the f levels of La, so the transitions from or to them are unreliable.", "The onsets share the error of HSE06's gap. In our tests on 80 compounds of Cu or Ag, HSE06 missed the measured gap by 0.35 eV on average, and was usually too narrow.", "Coordinates of k are in the reciprocal axes of the conventional cell.", "The remaining notes are on the crystal's structure and ground state.", "r²SCAN puts Cu's and Ag's filled d levels too high, so such a compound's gap is typically 0.6 to 1.1 eV too narrow, and can close."], "structure": {"cell": {"a": 4.062, "b": 17.313, "c": 11.367}, "sites": [["La", "4a", 0, 0.1175, 0], ["La", "4a", 0, 0.1215, 0.3764], ["Cu", "4a", 0, 0.2455, 0.5748], ["As", "4a", 0, 0.4098, 0.2099], ["S", "4a", 0, 0.0355, 0.6229], ["S", "4a", 0, 0.3014, 0.3625], ["S", "4a", 0, 0.3091, 0.0368], ["S", "4a", 0, 0.3538, 0.6854], ["S", "4a", 0, 0.4919, 0.3892]], "relaxed_in": "r²SCAN", "starting_structure": "a calculated one from the Alexandria database"}, "values": {"refractive_index_at_long_wavelengths": 3.2, "electronic_permittivity": 10.3, "refractive_index_at_589_nm": 4.17, "refractive_index_at_589_nm_by_polarisation": {"along a": 4.37, "along b": 4.11, "along c": 4.05}, "birefringence_at_long_wavelengths": 0.178, "birefringence_at_589_nm": 0.318, "abbe_number": null, "onset_of_direct_absorption_at_1_per_μm_eV": 1.7, "onset_above_band_gap_eV": 0.55, "onset_of_direct_absorption_at_10_per_μm_eV": 1.92, "direct_absorption_at_589_nm_per_μm": 21, "efficiency_of_an_ideal_solar_cell_0.5_μm_thick_by_direct_absorption_percent": 17.7}, "ground_state": {"method": "r²SCAN", "program": "dft", "energy_above_hull_meV_per_atom": 109, "magnetic_order": "none"}, "notes_on_the_results": {"notes": ["Every transition is moved up by 0.37 eV, which makes the least direct gap 1.65 eV, as in HSE06. The band gap in HSE06 is 1.16 eV, and without phonons nothing is absorbed between the two.", "The transition across r²SCAN's least direct gap, at a point near k = (0.46, 1, 0), is weak: its Kane energy 2|p|²/m is 0.27 eV, as a mean over polarisations (0.00 along a, 0.81 along b and 0.00 along c). The first transition at that point whose mean Kane energy is 1 eV or more lies 2.19 eV higher.", "Some polarisation reaches 1 per μm at 1.65 eV, and at 1.86 eV all of them do, a spread of 0.21 eV. By axis, it is first reached at 1.86 eV along a, 1.65 eV along b and 1.72 eV along c.", "Up to 9 eV, the mean ε₂, smoothed by 0.1 eV, has peaks of 9.8 at 2.3 eV and 9.9 at 4.2 eV.", "Light of 589 nm lies above the direct gap, so the index there is the real part of a complex one, which we haven't tested and which can change fast with the wavelength. The mean index doesn't rise from 656 nm to 486, where it is 4.29 and 3.47, so it has no Abbe number.", "Sunlight (AM1.5G) offers 42.1 mA/cm² above the band gap of 1.16 eV, of which a film 500 nm thick on a mirror, with no reflection at its front, absorbs 22.7 by direct transitions. With only the radiative loss of a perfect absorber with that gap, a film's efficiency would be 17.7%. With so indirect a gap a real film also absorbs with a phonon's help, as silicon does, and could be far more efficient."]}, "run_times": {"this_property": ["HSE06 single point with band energies (18 atoms, 60 k-points, bands at 8 k-points): 49 s on 32 vCPUs (AMD EPYC).", "HSE06 single point (18 atoms, 60 k-points): 33 s on 32 vCPUs (AMD EPYC).", "r²SCAN single point with independent-particle optics (18 atoms, 80 k-points, 209 bands, k·p interpolation between the k-points): 3.3 min on 4 vCPUs (AMD EPYC).", "r²SCAN single point with independent-particle optics (18 atoms, 80 k-points, 1 k-point for the optics, 75 empty bands): 88 s on 4 vCPUs (AMD EPYC).", "Together these used 63 vCPU-minutes."]}}